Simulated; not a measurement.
{"formula": "La4CoAu2", "space_group": "C2/m", "property": "plasma frequency and Fermi velocity", "method": {"name": "r²SCAN", "program": "The DFT code and BoltzTraP2 26.3.1", "known_error": "In our tests on 28 metals, its plasma frequencies missed the measured ones by 13% in the median and were mostly too high, most of all in the magnets Fe and FeSn, at 1.7 and 2.6 times the measured."}, "notes": ["BoltzTraP2 interpolated the bands from 6668 irreducible k-points. The sums over the Fermi surface are at 300 K, without spin–orbit coupling. The plasma frequency is Drude's, unscreened. All electrons are taken to have one mean free path λ, which isn't calculated. Correlations that make electrons heavier are left out.", "The remaining notes are on the crystal's structure and ground state.", "r²SCAN puts the magnetic metals Cr, Fe and Co too low in energy beside many of their compounds, so one that has been made can seem unstable, most of all where that element is among its competing phases."], "values": {"plasma_frequency_eV": 2.71, "rms_fermi_velocity_1e5_m_per_s": 2.96, "resistivity_times_mean_free_path_1e-16_ohm_m2": 21.8, "lowest_plasma_frequency_eV": 2.27, "highest_plasma_frequency_eV": 3.18, "resistivity_times_mean_free_path_along_best_axis_1e-16_ohm_m2": 16.6, "resistivity_times_mean_free_path_along_worst_axis_1e-16_ohm_m2": 29.3}, "structure": {"cell": {"a": 13.544, "b": 4.019, "c": 8.964, "beta": 124.05}, "sites": [["La", "4i", 0.0713, 0, 0.3675], ["La", "4i", 0.3427, 0, 0.9267], ["Co", "2a", 0, 0, 0], ["Au", "4i", 0.3738, 0, 0.3189]], "relaxed_in": "r²SCAN", "starting_structure": "a calculated one from the Alexandria database"}, "ground_state": {"method": "r²SCAN", "program": "dft", "energy_above_hull_meV_per_atom": 61, "magnetic_order": "none"}, "notes_on_the_results": {"notes": ["The plasma frequency is 3.18 eV at 6° from the normal to the ab plane, 2.60 along b and 2.27 at 6° from a, with a root mean square of 2.71. On their own k-mesh, these sums have 0.93 states per eV and atom at the Fermi level.", "The resistivity times λ is 16.6 × 10⁻¹⁶ Ω m² at 3° from the normal to the ab plane, 23.1 along b and 29.3 at 3° from a, with a harmonic mean of 21.8."]}, "run_times": {"this_property": ["r²SCAN single point with band energies, 13 runs (7 atoms, 240 k-points): from 12 s (bands at 111 k-points) to 42 s (bands at 1,667 k-points) on 16 vCPUs (AMD EPYC), summing to 5.5 min.", "BoltzTraP2, band interpolation and Boltzmann transport, 4 runs (7 atoms, 5 bands): from 4 s (111 irreducible k-points) to 32 s (2,254 irreducible k-points) on 4 vCPUs (AMD EPYC), summing to 47 s.", "BoltzTraP2, band interpolation and Boltzmann transport (7 atoms, 5 bands, 6,668 irreducible k-points): 1.9 min on 32 vCPUs (AMD EPYC).", "Together these used 2.5 vCPU-hours."]}}